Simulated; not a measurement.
{"material": "amorphous Ga₂₂Sb₆Te₇₂", "family": "selector and phase-change alloys", "design": {"base": "Te", "second": "Sb", "second_percent": 6, "third": "Ga", "third_percent": 22, "fourth": null, "fourth_percent": 0}, "nominal_atomic_percent": {"Ga": 22.0, "Sb": 6.0, "Te": 72.0}, "method": "One cell of this glass, which learned potentials quenched from the melt and DFT then relaxed. One cell's values scatter about the glass's. The melts were cooled under a load, which was chosen to bring six trial glasses near their measured densities. So fast a quench leaves more disorder than a real glass has, and the composition may really crystallise or unmix. VASP then calculated the cells in r²SCAN+rVV10 at one k-point, without spin. A cell counts as relaxed if no force is over 0.15 eV/Å. A learned potential proposes how the ions follow a strain or a field, and directions in which it slides are pinned. That can leave one cell's modulus a fifth too high. The moduli are Voigt's averages, an upper bound. Neighbours are counted within 0.4 Å of the sum of their covalent radii but not across four-membered rings, and their means are over the atoms. The mean bond length averages each kind of bond's median. The formation energy is from the elements' crystals and molecules, whose runs had their own cutoff and k-meshes, with no correction. The electrons' responses are plain r²SCAN's. The spectrum is of independent electrons on a finer mesh, with the empty bands raised by HSE06's shift. Tauc's line is fitted where α is 100,000 to 400,000 per cm. The index is at 1550 nm, from that spectrum alone. The index leaves out the defects' absorption, below the Tauc gap or under 0.25 eV in r²SCAN. A nearly gapless cell's index can be a fifth from the others'.", "check_against_measurements": {"summary": "Against measurements on chalcogenide films and glasses, this method's mean error, and its root-mean-square error in a change, were: density 3% low and 4% (32 cases, and 1 with no value); Young's modulus 14% low and 20% (32 cases); index 7% high and 11% (18 cases); dielectric constant κ 4% high and 24% (8 cases, and 2 with no value); Tauc gap 22% low and 29% (27 cases). Over amorphous materials of all sorts, they were 1% high and 2% for 50 bond lengths, and 1% high and 13% for 53 coordination numbers. Between like materials the Tauc gap did no better than predicting no change. There were too few cases to judge dielectric constant κ. No formation energy or thermal conductivity was compared.", "properties": {"density": {"bar": "met", "least_change_taken_as_resolved": "10%"}, "Young's modulus": {"bar": "missed, with an error in a change of 20%, against a bar of 13% and 44% for predicting no change", "least_change_taken_as_resolved": "22%"}, "refractive index": {"bar": "missed, with an error in a change of 11%, against a bar of 3.5% and 22% for predicting no change", "least_change_taken_as_resolved": "13%"}, "mean bond length": {"bar": "missed, with an error in a change of 2.7% among films, against a bar of 2% and 22% for predicting no change", "least_change_taken_as_resolved": "4%"}, "mean coordination number": {"bar": "missed, with an error in a change of 13% (15% among films), against a bar of 10% and 69% for predicting no change", "least_change_taken_as_resolved": "17%"}}, "failed": {"Tauc gap, between like materials": "an error in a change of 29%, against a bar of 9% and 24% for predicting no change"}}, "atoms_in_the_cell": {"Ga": 22, "Sb": 6, "Te": 72}, "density_g_per_cm3": 5.537, "youngs_modulus_gpa": 23.307, "mean_coordination": 2.92, "mean_bond_length_angstrom": 2.747, "formation_energy_ev_per_atom": -0.14, "refractive_index": 3.873, "tauc_gap_ev": 0.893, "bulk_modulus_gpa": 17.789, "shear_modulus_gpa": 9.093, "electronic_dielectric_constant": 13.311, "hse06_gap_between_levels_at_gamma_ev": 1.082, "failures": [], "structure_from_the_learned_potential": {"cubic_cell_side_angstrom": 14.929, "positions_angstrom": {"Ga": [[7.584, 14.912, 13.106], [5.885, 2.0, 6.459], [10.487, 10.083, 10.476], [2.927, 10.75, 11.305], [6.403, 9.535, 9.974], [7.615, 7.915, 6.097], [12.318, 7.343, 12.542], [6.894, 3.696, 13.473], [14.732, 4.183, 13.319], [14.436, 0.54, 11.49], [2.163, 10.538, 2.749], [3.766, 7.737, 4.682], [11.298, 5.928, 4.693], [5.142, 9.09, 13.408], [14.503, 12.493, 13.094], [14.901, 7.18, 4.241], [8.512, 11.606, 1.05], [8.294, 6.767, 12.041], [10.481, 2.588, 3.012], [4.279, 0.135, 4.017], [10.399, 14.462, 0.826], [8.473, 14.429, 3.818]], "Sb": [[12.632, 3.171, 9.536], [8.606, 2.792, 10.113], [9.928, 5.693, 0.992], [10.987, 9.661, 4.598], [3.383, 3.908, 0.661], [14.513, 11.937, 9.465]], "Te": [[0.783, 7.427, 10.357], [14.17, 6.564, 14.148], [6.625, 5.768, 7.763], [10.222, 12.642, 2.82], [14.519, 6.452, 6.721], [7.146, 5.09, 0.714], [9.193, 4.706, 3.882], [8.71, 8.164, 9.83], [3.17, 5.85, 13.589], [5.693, 14.857, 14.897], [11.776, 3.512, 0.98], [11.515, 9.811, 12.834], [6.065, 12.352, 1.46], [0.757, 2.858, 0.536], [3.803, 14.689, 11.097], [2.166, 6.214, 3.238], [2.999, 12.593, 9.45], [10.365, 7.637, 6.525], [1.715, 9.382, 0.462], [10.381, 5.574, 12.985], [12.954, 6.981, 10.015], [4.38, 11.594, 13.29], [9.383, 0.393, 6.085], [8.324, 8.964, 1.252], [0.4, 10.256, 11.947], [5.996, 9.848, 7.411], [9.376, 12.988, 13.774], [4.484, 10.013, 3.702], [2.987, 14.843, 1.814], [2.704, 8.015, 7.087], [4.058, 7.867, 0.551], [13.791, 14.389, 7.722], [1.642, 10.547, 6.615], [6.648, 11.804, 11.265], [1.288, 2.199, 5.15], [9.048, 2.192, 13.117], [2.94, 4.361, 5.914], [7.772, 8.974, 13.421], [12.714, 7.071, 2.835], [6.046, 14.39, 7.107], [8.585, 1.202, 1.822], [12.907, 4.242, 6.014], [8.178, 9.96, 4.317], [0.304, 13.714, 5.222], [1.846, 3.612, 11.712], [8.054, 3.407, 7.134], [3.066, 14.264, 6.198], [6.228, 13.216, 4.345], [4.226, 8.355, 10.962], [6.626, 0.279, 10.622], [0.558, 1.109, 9.155], [9.198, 12.289, 9.778], [1.37, 4.983, 9.319], [8.577, 11.218, 7.213], [12.925, 14.92, 0.506], [10.794, 1.064, 9.315], [11.741, 1.214, 4.833], [5.958, 6.236, 4.766], [10.474, 4.987, 9.453], [12.841, 2.525, 12.359], [4.623, 2.309, 13.516], [13.103, 12.139, 0.31], [0.07, 9.87, 4.394], [1.109, 12.972, 2.459], [11.54, 11.816, 6.513], [1.257, 14.509, 13.182], [6.473, 5.09, 11.215], [5.552, 2.383, 3.898], [12.451, 9.933, 8.523], [12.772, 13.345, 11.242], [14.378, 3.505, 3.595], [4.018, 2.912, 8.02]]}}, "structure_relaxed_by_dft": {"cubic_cell_side_angstrom": 15.087, "positions_angstrom": {"Ga": [[7.583, 0.089, 13.183], [5.844, 1.728, 6.961], [10.618, 10.229, 10.598], [3.02, 10.844, 11.429], [6.576, 9.676, 10.044], [7.787, 8.413, 5.975], [12.44, 7.514, 12.689], [7.023, 3.858, 13.488], [14.877, 4.217, 13.488], [14.517, 0.544, 11.6], [2.204, 10.568, 2.922], [3.866, 7.755, 4.909], [11.489, 6.068, 4.753], [5.254, 9.217, 13.507], [14.657, 12.642, 13.253], [0.183, 7.096, 4.341], [8.562, 11.846, 0.967], [8.422, 6.939, 12.151], [10.574, 2.724, 3.032], [4.031, 15.059, 4.048], [10.447, 14.743, 0.76], [8.58, 14.622, 3.809]], "Sb": [[12.746, 3.201, 9.639], [8.716, 2.87, 10.123], [10.168, 5.798, 0.84], [11.249, 9.898, 4.615], [3.422, 3.987, 0.588], [14.656, 12.074, 9.572]], "Te": [[0.791, 7.439, 10.495], [14.278, 6.62, 14.273], [6.568, 5.615, 7.733], [10.309, 12.881, 2.735], [14.887, 6.284, 6.795], [7.357, 5.229, 0.589], [9.374, 4.92, 3.846], [8.883, 8.3, 9.914], [3.209, 5.99, 13.728], [5.678, 0.096, 15.0], [11.925, 3.523, 0.979], [11.631, 9.973, 12.983], [6.096, 12.54, 1.38], [0.81, 2.949, 0.534], [3.777, 14.765, 11.253], [2.418, 6.146, 3.376], [3.079, 12.688, 9.547], [10.468, 7.858, 6.535], [1.879, 9.55, 0.546], [10.532, 5.672, 12.986], [13.141, 7.263, 10.12], [4.545, 11.745, 13.357], [9.449, 0.385, 6.099], [8.462, 9.183, 1.218], [0.468, 10.393, 12.078], [6.187, 10.056, 7.462], [9.414, 13.268, 13.873], [4.537, 10.035, 3.89], [2.962, 14.76, 1.723], [2.814, 7.891, 7.329], [4.182, 7.994, 0.526], [13.744, 14.452, 7.806], [1.777, 10.397, 6.933], [6.764, 11.962, 11.296], [0.998, 1.693, 5.158], [9.105, 2.286, 13.118], [3.101, 3.837, 5.987], [7.9, 9.159, 13.543], [13.044, 7.148, 2.954], [5.929, 14.23, 7.112], [8.649, 1.326, 1.867], [12.966, 4.304, 6.138], [8.444, 10.299, 4.235], [0.135, 13.838, 5.251], [1.882, 3.726, 11.912], [8.011, 3.211, 7.07], [3.037, 14.108, 6.261], [6.244, 13.447, 4.181], [4.392, 8.463, 11.046], [6.504, 0.483, 10.773], [0.344, 1.087, 9.189], [9.342, 12.455, 9.863], [1.19, 4.905, 9.496], [8.838, 11.479, 7.261], [12.977, 0.115, 0.504], [10.906, 1.081, 9.46], [11.779, 1.328, 4.888], [6.256, 6.466, 5.029], [10.537, 5.037, 9.45], [12.975, 2.576, 12.477], [4.743, 2.442, 13.57], [13.183, 12.401, 0.303], [0.202, 9.823, 4.661], [1.062, 12.967, 2.545], [11.719, 11.997, 6.571], [1.199, 14.706, 13.298], [6.62, 5.284, 11.269], [5.03, 2.461, 4.414], [12.612, 10.0, 8.666], [12.91, 13.466, 11.392], [14.409, 3.39, 3.786], [3.832, 2.544, 8.39]]}}, "run_times": ["melt and quench on a learned NEP in LAMMPS, and an anneal on PET-MAD-S 1.6, 6 runs (100 atoms): 930 to 1,132 s each on 4 vCPUs (AMD EPYC).", "r²SCAN+rVV10 relaxation in VASP, 6 runs (100 atoms): 748 to 1,669 s each on 16 vCPUs (AMD EPYC).", "r²SCAN response to a field in VASP, with no result, 3 runs: 169 to 18,190 s each on 16 vCPUs (AMD EPYC, Intel Xeon).", "r²SCAN+rVV10 elastic constants in VASP, 6 runs (100 atoms): 944 to 1,706 s each on 16 vCPUs (AMD EPYC).", "HSE06 levels in VASP, 4 runs (100 atoms): 179 to 306 s each on 16 vCPUs (AMD EPYC, Intel Xeon).", "r²SCAN optical spectrum in VASP, 4 runs (100 atoms): 540 to 1,161 s each on 16 vCPUs (AMD EPYC).", "r²SCAN response to a field in VASP (100 atoms): 2,999 s on 16 vCPUs (AMD EPYC).", "r²SCAN+rVV10 force constants in VASP (100 atoms): 864 s on 16 vCPUs (AMD EPYC)."]}